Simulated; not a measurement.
{"formula": "KAlSnS4", "space_group": "I-4", "property": "Mössbauer parameters", "of": {"nucleus": "119Sn"}, "method": {"name": "r²SCAN+rVV10", "program": "dft", "known_error": "In our tests its isomer shifts missed 27 measured ones by 0.12 mm/s on average, and its splittings were typically a quarter off, and too large for tin(II)."}, "notes": ["The parameters are for atoms at rest. Velocities are for the γ ray of 23.87 keV. The splitting has the sign of eQVzz, for the excited level's tabulated quadrupole moment Q of −132 mb (Stone, IAEA, INDC(NDS)-0833, 2021).", "The isomer shift is against CaSnO₃ or SnO₂, from the density at the nucleus by a straight line that is fitted to the measured shifts of 27 sites. How well it ranks similar crystals hasn't been tested.", "Spin–orbit coupling is left out, which can move the gradients at and beside Sn. In our tests it moved some heavy elements' by next to nothing, and Bi's in Bi₂Se₃ by over half.", "The remaining notes are on the crystal's structure and ground state.", "The gap in r²SCAN+rVV10 is typically 20 to 30% too narrow, by our tests."], "structure": {"cell": {"a": 6.724, "c": 8.48}, "sites": [["K", "2a", 0, 0, 0], ["Al", "2c", 0, 0.5, 0.25], ["Sn", "2b", 0, 0, 0.5], ["S", "8g", 0.1783, 0.24, 0.3448]], "relaxed_in": "r²SCAN+rVV10", "starting_structure": "a calculated one from the Alexandria database"}, "values": {"sites": {"Sn": {"isomer_shift_mm_per_s": 1.33, "quadrupole_splitting_mm_per_s": -0.1, "Vzz_1e21_V_per_m2": 1.25, "asymmetry": 0, "Vzz_axis": "along c"}}}, "ground_state": {"method": "r²SCAN+rVV10", "program": "dft", "energy_above_hull_meV_per_atom": 71, "magnetic_order": "none"}, "notes_on_the_results": {"notes": ["By Löwdin's projections, Sn's valence shell holds 1.16 s and 1.94 p electrons, of which the p orbital along the axis of Vzz holds 0.66 electrons, and the two across it 0.64 each on average. These counts move charge from anions to cations, so they compare only between sites with like neighbours, and to about 0.03 electron. In our tests an imbalance of under 0.2 electron followed the gradient poorly. In a few test crystals an s electron was worth about +3.6 mm/s of shift, and a p electron −0.4."]}, "run_times": {"this_property": ["r²SCAN+rVV10 single point with electric field gradients (7 atoms, 192 k-points): 21 s on 4 vCPUs (Intel Xeon).", "r²SCAN+rVV10 single point (7 atoms, 192 k-points): 22 s on 4 vCPUs (Intel Xeon).", "Together these used 2.9 vCPU-minutes."]}}